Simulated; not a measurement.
{"formula": "ScAlN2", "space_group": "Pmc2_1", "property": "barrier to an ion's migration", "of": {"ion": "Sc", "charge": 3, "mechanism": "vacancy", "path": "the easiest"}, "method": {"name": "r²SCAN in a supercell, on paths from nudged elastic bands in the learned potential PET-OMat", "program": "The DFT code, with UPET 0.3.1 and ASE 3.30 for the paths"}, "notes": ["The barrier is the least energy, above the lowest form of one isolated vacancy, at which the hops that were found join into an endless path. The energy to make the vacancy, its binding to other defects, and zero-point motion are left out.", "The potential's own values and the size corrections come from structures that the learned potential PET-OMat relaxed and DFT didn't. The potential was trained on PBE, and has no notion of charge.", "Each energy has its own size correction, for the strain between the defect and its periodic copies, which the potential finds in a cell of 256 atoms. By a sum over point charges, the charge's interaction with its copies makes the barrier too high by about 1.6 eV divided by the static permittivity, which wasn't calculated.", "The limiting hop is that of DFT's path, and needn't be the one that sets the potential's own barrier.", "Within one search, any second potential only recalculates the energies, with no atom moved, and its figures aren't given here.", "The search follows a limited number of forms and hops, and can miss a lower path.", "Fixed settings of the search for hops, unless a run says otherwise: BFGS relaxes the defect's forms to 0.015 eV/Å or for 150 steps, whichever comes first. A band starts with 5 to 9 images between its ends, and has springs of 1 eV/Å² and the improved tangent. FIRE moves it to 0.3 eV/Å or for 25 steps, and then, with its top image climbing and looser limits for the others, to 0.04 eV/Å or for 80 steps. A band that passes a resting place is split there. A top image that hasn't settled is then moved on its own, by BFGS. A hop is given up if its ends relax to other places, if over 0.12 eV/Å is left on its top image, or if an atom jumps over 2.2 Å between images. In a larger cell BFGS relaxes each form and saddle to 0.01 eV/Å or for 110 steps, with a saddle kept from moving along its band. Any band still running 120 minutes into the search is stopped, and so is any relaxation at 180 minutes.", "Fixed settings of DFT's correction of a hop: it takes up to 10 quasi-Newton steps, which start from the potential's force constants and move no atom over 0.2 Å. They end once the next is predicted to change the energy by under 0.02 eV, or 0.06 after the last that is allowed, and that change is added. A saddle whose first forces reach 0.15 eV/Å (rms) is also tested by a step off it, if any step is left.", "The remaining notes are on the crystal's structure and ground state.", "The gap in r²SCAN is typically 20 to 30% too narrow, by our tests."], "values": {"barrier_eV": 1.82, "path_crosses_the_crystal": "along c", "hops_calculated_in_DFT": [{"between": "two Sc sites", "length_Å": 3.23, "direction": "in the bc plane", "saddle_above_the_lowest_form_eV": 1.82}, {"between": "two Sc sites", "length_Å": 3.32, "direction": "along a", "saddle_above_the_lowest_form_eV": 1.83}], "neighbours_of_the_moving_ion": {"at_the_limiting_saddle": "2 N at 1.97 to 2.04 Å, 2 more N at 2.46 to 2.66 Å and 3 Al at 2.70 to 3.10 Å", "nearest_other_atom_there": "N at 3.15 Å", "nearest_N_there_had_they_not_moved": "1.64 to 1.77 Å", "nearest_N_when_it_is_on_its_lattice_site": "4 at 2.05 to 2.16 Å"}, "size_correction_in_the_barrier_eV": -0.34, "by_the_learned_potential_alone": {"barrier_eV": 1.61, "energies_along_the_limiting_hop_without_size_correction_eV": [0.0, 0.31, 1.59, 2.25, 1.23, 0.3, 0.01], "limiting_hop_bows_by_Å": 0.5}}, "structure": {"cell": {"a": 3.323, "b": 5.904, "c": 4.952}, "sites": [["Sc", "2a", 0, 0.1755, 0], ["Al", "2b", 0.5, 0.3403, 0.4814], ["N", "2a", 0, 0.1831, 0.5643], ["N", "2b", 0.5, 0.3594, 0.1015]], "relaxed_in": "r²SCAN", "starting_structure": "an ordered model of a disordered alloy, made by putting other elements into a structure from the Materials Project or the Crystallography Open Database and relaxing it with the learned potential PET-OMat"}, "ground_state": {"method": "r²SCAN", "program": "dft", "energy_above_hull_meV_per_atom": 197, "magnetic_order": "none"}, "notes_on_the_results": {"notes": ["The supercell has 64 atoms and repeats every 9.9 Å, with the crystal's lattice held. The vacancy is made by removing Sc³⁺, against a uniform background charge, so no polaron goes with it. A real vacancy may take a lower charge than that. PET-MAD was tried first, but didn't reach the saddle of a hop that might decide the barrier.", "On the potential's vacancy and saddle, r²SCAN found forces of 0.72 eV/Å (rms). Relaxing them in r²SCAN moved atoms by up to 0.15 Å. That took 6 steps for the vacancy and 4 steps for the saddle.", "Joining hops into one network in all three directions takes 3.62 eV, by a calculation that rests partly on structures which only the potential PET-MAD relaxed.", "The remaining notes are on the crystal's structure and ground state.", "Another structure of this formula, one from the Materials Project in space group Pna2_1, lies 20 meV per atom below the crystal."]}, "run_times": {"this_property": ["The learned potential PET-MAD, relaxations and nudged elastic bands for a vacancy's hops (63 atoms, at least 4 paths, minima and saddles relaxed again with 255 atoms): 7.4 min on 16 vCPUs (Intel Xeon).", "The learned potential PET-OMat, relaxations and nudged elastic bands for a vacancy's hops (63 atoms, at least 4 paths, minima and saddles relaxed again with 255 atoms): 3.1 min on 16 vCPUs (Intel Xeon).", "The learned potential PET-OMat, finite-difference Hessian to precondition DFT's steps, 3 runs (63 atoms): 28 to 41 s each on 4 vCPUs (AMD EPYC), summing to 98 s.", "r²SCAN single point, 22 runs (63 atoms, 1 k-point, charged cell): 7 to 14 s each on 4 vCPUs (AMD EPYC), summing to 3.9 min.", "Together these used 3.2 vCPU-hours."]}}